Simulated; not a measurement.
{"formula": "V5Rh4Ir", "space_group": "P4/mmm", "property": "plasma frequency and Fermi velocity", "method": {"name": "r²SCAN", "program": "The DFT code and BoltzTraP2 26.3.1", "known_error": "In our tests on 28 metals, its plasma frequencies missed the measured ones by 13% in the median and were mostly too high, most of all in the magnets Fe and FeSn, at 1.7 and 2.6 times the measured."}, "notes": ["BoltzTraP2 interpolated the bands from 972 irreducible k-points. The sums over the Fermi surface are at 300 K, without spin–orbit coupling. The plasma frequency is Drude's, unscreened. All electrons are taken to have one mean free path λ, which isn't calculated. Correlations that make electrons heavier are left out.", "These are the figures of the magnetic order that is given, and can change much with that order."], "caution": "The crystal's structure or ground state is in some doubt; see the notes after the results.", "structure": {"cell": {"a": 2.734, "c": 18.082}, "sites": [["V", "1a", 0, 0, 0], ["V", "2g", 0, 0, 0.1997], ["V", "2g", 0, 0, 0.3998], ["Rh", "2h", 0.5, 0.5, 0.1006], ["Rh", "2h", 0.5, 0.5, 0.2983], ["Ir", "1d", 0.5, 0.5, 0.5]], "relaxed_in": "r²SCAN", "starting_structure": "a calculated one from the Alexandria database"}, "values": {"plasma_frequency_eV": 6.0, "rms_fermi_velocity_1e5_m_per_s": 4.4, "resistivity_times_mean_free_path_1e-16_ohm_m2": 6.47, "lowest_plasma_frequency_eV": 5.12, "highest_plasma_frequency_eV": 6.4, "resistivity_times_mean_free_path_along_best_axis_1e-16_ohm_m2": 5.55, "resistivity_times_mean_free_path_along_worst_axis_1e-16_ohm_m2": 9.67}, "ground_state": {"method": "r²SCAN", "program": "dft", "energy_above_hull_meV_per_atom": 51, "magnetic_order": "antiferromagnetic", "kind_of_order_is_decided_in_this_method": false}, "notes_on_the_results": {"notes": ["The plasma frequency is 6.40 eV in the ab plane and 5.12 along c, with a root mean square of 6.00. On their own k-mesh, these sums have 0.96 states per eV and atom at the Fermi level.", "The resistivity times λ is 5.55 × 10⁻¹⁶ Ω m² in the ab plane and 9.67 along c, with a harmonic mean of 6.47.", "The remaining notes are on the crystal's structure and ground state.", "The magnetic order is undecided, since the lowest states are too close to rank with confidence. DFT often gives a metal weak moments that the real one lacks, so this one's may not be real."]}, "run_times": {"this_property": ["r²SCAN single point with band energies, 8 runs (10 atoms, 676 k-points, spin-polarised): from 31 s (bands at 77 k-points) to 63 s (bands at 320 k-points) on 16 vCPUs (AMD EPYC), summing to 6.8 min.", "BoltzTraP2, band interpolation and Boltzmann transport, 4 runs (10 atoms, 30 bands): from 11 s (77 irreducible k-points) to 24 s (972 irreducible k-points) on 4 vCPUs (AMD EPYC), summing to 67 s.", "Together these used 1.9 vCPU-hours."]}}